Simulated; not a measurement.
{"formula": "BaSi7N10", "space_group": "Pc", "property": "surface energy and band edges", "of": {"face": "(0 1 0)", "termination": "N, with Ba at 0.15 Å, 2 Si at 0.97 Å and 2 N at 1.67 Å beneath it as cut"}, "method": {"name": "r²SCAN on a slab, with HSE06 for the band edges that are marked so", "program": "dft", "known_error": "In our tests on ten faces, ionisation energies were on average 0.4 eV off in HSE06 and 0.8 in r²SCAN, and up to 1.1 and 1.7 too low (MgO), and seven faces' affinities 0.3 and 0.4 eV off on average, and up to 0.9 and 1.2; the surface energy is untested."}, "notes": ["The band edges are the crystal's own, and leave out the face's states in the gap.", "The cut isn't flat, but goes round some atoms.", "The slab is bare and stoichiometric. A learned potential (PET-OMat) chose its cut and starting positions, from which r²SCAN relaxed it, with its middle held. A reconstruction may have been missed.", "The remaining notes are on the crystal's structure and ground state.", "The gap in r²SCAN is typically 20 to 30% too narrow, by our tests."], "caution": "Some of these results are doubtful; see the notes after them.", "structure": {"cell": {"a": 6.873, "b": 6.718, "c": 9.626, "beta": 106.22}, "sites": [["Ba", "2a", 0.0003, 0.0947, 0.0009], ["Si", "2a", 0.1103, 0.3759, 0.3648], ["Si", "2a", 0.2932, 0.3655, 0.6798], ["Si", "2a", 0.4202, 0.0269, 0.3442], ["Si", "2a", 0.476, 0.3713, 0.9851], ["Si", "2a", 0.603, 0.0276, 0.6563], ["Si", "2a", 0.6635, 0.3814, 0.2888], ["Si", "2a", 0.8508, 0.3939, 0.5996], ["N", "2a", 0.0718, 0.3885, 0.5407], ["N", "2a", 0.2154, 0.159, 0.3417], ["N", "2a", 0.2559, 0.4156, 0.8487], ["N", "2a", 0.3913, 0.1324, 0.6963], ["N", "2a", 0.4616, 0.4629, 0.1487], ["N", "2a", 0.5137, 0.1171, 0.0003], ["N", "2a", 0.6379, 0.1307, 0.307], ["N", "2a", 0.6744, 0.4996, 0.9486], ["N", "2a", 0.8009, 0.1678, 0.6546], ["N", "2a", 0.881, 0.4223, 0.2352]], "relaxed_in": "r²SCAN", "starting_structure": "a calculated one from the Materials Project", "slab": {"atoms": 108, "thickness_A": 20.2, "surface_cell": {"a": 6.87, "b": 9.63, "gamma": 106.2}}}, "values": {"surface_energy_J_per_m2": 2.19, "ionisation_energy_eV": 4.93, "electron_affinity_eV": 0.44, "ionisation_energy_hse06_eV": 5.51, "electron_affinity_hse06_eV": 0.23, "gap_at_face_eV": 2.68, "filled_surface_states_above_valence_top_eV": 0.62, "empty_surface_states_below_conduction_bottom_eV": 1.18, "tensile_surface_stress_averaged_over_directions_N_per_m": 0.1, "outer_atoms_move_out_from_slab_middle_A": {"N": -0.01}}, "ground_state": {"method": "r²SCAN", "program": "dft", "energy_above_hull_meV_per_atom": 0, "magnetic_order": "none"}, "notes_on_the_results": {"notes": ["The face's states suggest that broken Si–N bonds are left dangling, and a face that rebonds can have a far lower energy and other band edges.", "The cut breaks 12.6 Ba–N (3.23 to 3.41 Å) and 9.4 Si–N (1.73 to 1.76 Å) bonds per nm², besides 6.3 Ba–N (3.47 to 3.51 Å) contacts, for the two new faces together."]}, "run_times": {"this_property": ["The learned potential PET-OMat, first guess at the structure, which DFT may not use (36 atoms): 25 s on 4 vCPUs (AMD EPYC).", "The learned potential PET-OMat, screening and relaxations of candidate slabs, 6 runs: from 77 s (at most 128 atoms, 1 face) to 9.1 min (at most 128 atoms, 12 faces) on 16 vCPUs, summing to 23 min.", "r²SCAN single point, 24 runs: from 12 s (36 atoms, 36 k-points) to 7.0 min (108 atoms, 72 k-points, cell with vacuum) on 16 vCPUs (AMD EPYC), summing to 52 min.", "r²SCAN single point, 3 runs (36 atoms): from 40 s (3×3×3 k-mesh) to 44 s (30 k-points) on 4 vCPUs (AMD EPYC), summing to 2.1 min.", "r²SCAN relaxation in a fixed cell, 8 runs (cell with vacuum): from 33 s (72 atoms, 6 k-points, 6 steps) to 6.5 min (108 atoms, 24 k-points, 6 steps) on 16 vCPUs, summing to 17 min.", "r²SCAN single point with band energies (108 atoms, 9 k-points, bands at 17 k-points, cell with vacuum): 2.3 min on 16 vCPUs (AMD EPYC).", "r²SCAN single point with band energies, 2 runs (36 atoms, bands at 1 k-point): 26 s (12 k-points) and 38 s (18 k-points) on 4 vCPUs (AMD EPYC).", "HSE06 single point with band energies (36 atoms, 12 k-points, bands at 1 k-point): 40 s on 16 vCPUs (AMD EPYC).", "HSE06 single point, 3 runs (72 atoms, cell with vacuum): from 19 min (4 k-points) to 41 min (6 k-points) on 16 vCPUs (AMD EPYC), summing to 96 min.", "Together these used 51 vCPU-hours.", "These runs were for 7 cuts of its faces together."]}}